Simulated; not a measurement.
{"property": "the formation energy and dipole of a step, from a vicinal face", "crystal": "fcc Pt", "terrace": "(111)", "step": "the open step along [11-2]", "vicinal_face": "(465)", "PBEsol_sizes_ang": {"terraces' width": 13.85, "step's period": 4.8, "step's height": 2.26}, "series": ["The open step along [11-2] on Pt(111), by the terraces' width", "The open step along [11-2] between (111) terraces, on the (465) faces of fcc crystals, by the crystal"], "method": "Plane-wave PAW DFT in VASP 6.6.1, in r²SCAN+rVV10, PBEsol, RPBE and LDA, with the dataset Pt (made for PBE), a cutoff of 400 eV and 0.3 eV of first-order Methfessel–Paxton smearing, from which the energies are extrapolated to none. In rVV10, b is 11.95. PBEsol relaxed the atoms, keeping their symmetry, until no force passed 0.008 eV/Å, with rough real-space projectors and 12 k-points in the whole zone. Each method's energy is a single point on that structure, stretched to the method's own bulk lattice, on 60 k-points in PBEsol and as dense a mesh in the others. Each slab's energy includes a small correction for the truncation of its Ewald sum. The runs have no spin. There is no spin–orbit, zero-point or thermal term. No reconstruction was tried, though some real faces and edges have one.", "definitions": "A vicinal face is a regular staircase of terraces and steps, each one layer high. The step's energy is the face's energy less that of its terraces, for each period or length of step, so it includes the steps' interaction at this spacing. The terraces' part is read from a straight line through the energies of relaxed flat slabs of 4 to 11 layers, whose single points have 1600 k-points, at as many Pt atoms for the area projected on the terrace. That fit, and the mean that gives the terrace's work function, weight the thicker slabs more. The dipole is the fall in the work function from the flat terrace's, times the face's area for each period of step and the vacuum's permittivity, and is positive with its positive end outward. Each slab was cut from the bulk crystal with a centre of inversion, so that its two faces are alike, and no atom is held. Lengths are in Å, and atoms are listed from the outermost in. Neighbours are those within 3.32 Å as cut. An atom's move and the mean change in its distances to them are from the slab as cut. Its d centre is the mean energy of its filled d states, relative to the Fermi level.", "known_errors": "This method missed our check against 13 measured step energies, some of which are free energies at high temperature. r²SCAN+rVV10's median error was 17% (PBEsol 11%, LDA 14%, RPBE 41%), within our mark of 20%, but only 61% of clearly different pairs came in the right order, where we asked for 80%. Its eight values on Cu, Ag, Pt and Pb were all within 20%, and two on TiN(100) within 31%. On Nb(110) it was five times the measured value, whose surface probably held oxygen. Its dipoles were 28% under the measured one on Cu(111), and 76% under on Pt(111). In PBEsol tests, steps' energies on Cu(111), Cu(100), Ru(0001), Mo(110) and Ir(111) stayed within ±1.5% in slabs 16 to 24 Å thick. Al's were up to 17% higher at 18 Å than at 24 Å with a denser k-mesh and wider smearing, and their dipoles were up to 3.5 times as large, or of the other sign. From 24 to 36 Å, four of Al's then stayed within ±3%, though their dipoles still moved by 10 to 28%. One on Ir(110) varied by ±9% from 18 to 30 Å, one on Pb(100) by ±10% from 18 to 24 Å, and one on Pb(111) by ±13% from 18 to 36 Å. On wide terraces of Cu and Ag, a k-mesh 1.7 times as dense each way moved them by 1 to 3%. Relaxing in each method moved those on Cu, Ru, Mo and TiN(100) by at most 0.5%. None of 13 steps found a lower structure when shaken in a cell twice as long.", "step_energy_meV_per_period": {"r²SCAN+rVV10": 651, "PBEsol": 707, "RPBE": 471, "LDA": 756}, "step_energy_meV_per_ang": {"r²SCAN+rVV10": 135.0, "PBEsol": 147.5, "RPBE": 96.3, "LDA": 158.2}, "agreement": "The methods agree on its sign, and their range is 44% of their mean.", "changes_in_PBEsol's_energy_per_period_in_numerical_checks": {"a slab about 13 Å thick in place of 18": "+30 meV (4%)", "a k-mesh about 1.25 times as coarse each way": "-4 meV (1%)", "the two flat slabs of the nearest thicknesses in place of the line through all": "-20 meV (3%)"}, "trial_with_spin": "In r²SCAN+rVV10, on the relaxation's k-mesh and begun with 1 μB on each transition-metal atom, the thinner slab kept up to 0.18 μB on an atom, and changed in energy by -10 meV for each period of step, with its terrace and all that lies beneath.", "vicinal_face's_surface_energy_J_per_m2": {"r²SCAN+rVV10": 2.152, "PBEsol": 1.982, "RPBE": 1.366, "LDA": 2.148}, "vicinal_face's_work_function_eV": {"r²SCAN+rVV10": 5.66, "PBEsol": 5.66, "RPBE": 5.4, "LDA": 5.91}, "step_dipole_debye_per_period": {"r²SCAN+rVV10": 0.302, "PBEsol": 0.286, "RPBE": 0.26, "LDA": 0.28}, "change_in_PBEsol's_dipole_on_the_thinner_slab": "-0.030 debye (11%)", "in_PBEsol": {"missing_neighbours_per_period_beyond_the_terraces'": 4.0, "estimate_from_the_terrace's_energy_and_square_roots_of_neighbour_counts_meV_per_period": 1161, "fall_in_the_step's_energy_by_relaxation_meV_per_period": 515, "slab": {"face": "(465)", "atoms": {"Pt": 80}, "thickness_in_the_terrace's_layers": 8.0, "cell_ang": [[4.797, 0.0, 0.0], [-1.599, 14.03, 0.0], [0.0, 0.0, 29.6]], "upper_face's_atoms_that_lack_neighbours": ["Pt at -1.20 11.64 23.40; 6 neighbours; moved by +0.00 -0.25 -0.21; bonds -3.7%; d centre -2.53 eV", "Pt at 1.20 10.38 23.26; 8 neighbours; moved by +0.00 -0.14 -0.13; bonds -1.2%; d centre -2.71 eV", "Pt at 3.62 9.02 23.10; 9 neighbours; moved by +0.02 -0.14 -0.07; bonds -0.6%; d centre -2.81 eV", "Pt at 1.21 7.69 22.89; 9 neighbours; moved by +0.01 -0.10 -0.06; bonds -0.5%; d centre -2.77 eV", "Pt at 3.60 6.37 22.69; 9 neighbours; moved by +0.00 -0.05 -0.03; bonds -0.6%; d centre -2.78 eV", "Pt at 1.19 5.04 22.48; 9 neighbours; moved by -0.01 -0.02 -0.02; bonds -0.5%; d centre -2.80 eV", "Pt at 3.58 3.70 22.28; 9 neighbours; moved by -0.02 +0.01 +0.00; bonds -0.6%; d centre -2.78 eV", "Pt at 1.17 2.37 22.10; 9 neighbours; moved by -0.03 +0.04 +0.04; bonds -0.6%; d centre -2.78 eV", "Pt at 3.55 1.03 21.91; 9 neighbours; moved by -0.04 +0.08 +0.08; bonds -0.5%; d centre -2.77 eV", "Pt at -0.46 13.71 21.83; 10 neighbours; moved by -0.06 +0.09 +0.22; bonds +1.0%; d centre -2.78 eV", "Pt at 1.90 12.39 21.52; 11 neighbours; moved by -0.10 +0.14 +0.13; bonds +0.9%; d centre -3.02 eV"]}}, "terrace's_surface_energy_J_per_m2": {"r²SCAN+rVV10": 2.025, "PBEsol": 1.837, "RPBE": 1.275, "LDA": 1.993}, "terrace's_work_function_eV": {"r²SCAN+rVV10": 5.83, "PBEsol": 5.82, "RPBE": 5.54, "LDA": 6.07}, "bulk_lattices_ang": {"r²SCAN+rVV10": {"a": 3.935}, "PBEsol": {"a": 3.917}, "RPBE": {"a": 3.991}, "LDA": {"a": 3.902}}, "doubts": ["Some of these results are doubtful; see the notes after them."], "notes_on_the_results": {"doubts": ["In r²SCAN+rVV10, spin lowers the thinner slab by 10 meV for each period of step, so that method's values, which are without spin, aren't of its lowest state. The other methods weren't tried with spin."]}, "run_times": ["r²SCAN+rVV10 fit of a bulk lattice, in VASP (1 atoms): 153 s on 16 vCPUs (AMD EPYC).", "PBEsol fit of a bulk lattice, in VASP (1 atoms): 38 s on 16 vCPUs (AMD EPYC).", "RPBE fit of a bulk lattice, in VASP (1 atoms): 43 s on 16 vCPUs (AMD EPYC).", "LDA fit of a bulk lattice, in VASP (1 atoms): 37 s on 16 vCPUs (AMD EPYC).", "PBEsol relaxation of a slab, in VASP, 2 runs (57 to 80 atoms): 1,683 to 2,610 s each on 32 vCPUs (AMD EPYC).", "r²SCAN+rVV10 single point of a slab, in VASP, 3 runs (57 to 80 atoms): 527 to 15,246 s each on 32 vCPUs (AMD EPYC).", "PBEsol relaxation of a slab, in VASP, 8 runs (4 to 11 atoms): 54 to 413 s each on 16 vCPUs (AMD EPYC, Intel Xeon).", "r²SCAN+rVV10 single point of a slab, in VASP, 8 runs (4 to 11 atoms): 139 to 958 s each on 16 vCPUs (AMD EPYC, Intel Xeon).", "PBEsol single point of a slab, in VASP, 5 runs (57 to 80 atoms): 2,151 to 6,060 s each on 32 vCPUs (AMD EPYC, Intel Xeon).", "PBEsol single point of a slab, in VASP, 14 runs (4 to 11 atoms): 28 to 341 s each on 16 vCPUs (AMD EPYC, Intel Xeon).", "RPBE single point of a slab, in VASP, 2 runs (80 atoms): 4,329 to 10,080 s each on 32 vCPUs (AMD EPYC).", "RPBE single point of a slab, in VASP, 9 runs (4 to 11 atoms): 38 to 425 s each on 16 vCPUs (AMD EPYC, Intel Xeon).", "LDA single point of a slab, in VASP (80 atoms): 6,463 s on 32 vCPUs (AMD EPYC).", "LDA single point of a slab, in VASP, 14 runs (4 to 11 atoms): 36 to 384 s each on 16 vCPUs (AMD EPYC, Intel Xeon)."]}